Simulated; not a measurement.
{"formula": "TiAuGa", "space_group": "F-43m", "property": "refractive index and optical absorption", "method": {"name": "r²SCAN by independent particles, moved to HSE06's gap, without excitons, local fields, phonons or spin–orbit coupling", "program": "dft", "known_error": "In our tests on 54 crystals with direct gaps over 1.2 eV, it missed the refractive index measured below the gap by 3% on average, while Abbe numbers were about a quarter too high, and absorption near the edge was often only half the measured."}, "notes": ["The remaining notes are on the crystal's structure and ground state.", "In an intermetallic compound, boride, carbide or silicide of a transition metal, the gap in r²SCAN can be too wide as well as too narrow.", "With spin–orbit coupling a gap in r²SCAN is usually too narrow, so it needn't be nearer the real one than the gap without."], "caution": "Some of these results are doubtful; see the notes after them.", "values": {"refractive_index_at_long_wavelengths": 4.61, "electronic_permittivity": 21.2, "refractive_index_at_589_nm": 5.41, "abbe_number": null, "onset_of_direct_absorption_at_1_per_μm_eV": 1.38, "onset_above_band_gap_eV": 0.41, "onset_of_direct_absorption_at_10_per_μm_eV": 1.64, "direct_absorption_at_589_nm_per_μm": 92, "efficiency_of_an_ideal_solar_cell_0.5_μm_thick_by_direct_absorption_percent": 20.7}, "structure": {"cell": {"a": 6.049}, "sites": [["Ti", "4a", 0, 0, 0], ["Au", "4c", 0.25, 0.25, 0.25], ["Ga", "4b", 0.5, 0.5, 0.5]], "relaxed_in": "r²SCAN", "starting_structure": "a calculated one from the Alexandria database"}, "ground_state": {"method": "r²SCAN", "program": "dft", "energy_above_hull_meV_per_atom": 17, "magnetic_order": "none"}, "notes_on_the_results": {"notes": ["Every transition is moved up by 0.23 eV, which makes the least direct gap 1.37 eV, as in HSE06. The band gap in HSE06 is 0.97 eV, and without phonons nothing is absorbed between the two.", "The transition across r²SCAN's least direct gap, at X, is allowed: its Kane energy 2|p|²/m is 1.04 eV, as a mean over polarisations. That is summed over the 2 transitions within about 0.03 eV of the lowest.", "Up to 8 eV, the mean ε₂, smoothed by 0.1 eV, has 5 peaks, of which the lowest in energy and the most prominent are 50 at 2.0 eV, 16 at 4.4 eV, 11 at 6.2 eV and 8.3 at 7.5 eV.", "Light of 589 nm lies above the direct gap, so the index there is the real part of a complex one, which we haven't tested and which can change fast with the wavelength. The index doesn't rise from 656 nm to 486, where it is 7.09 and 3.47, so it has no Abbe number.", "Sunlight (AM1.5G) offers 49.9 mA/cm² above the band gap of 0.97 eV, of which a film 500 nm thick on a mirror, with no reflection at its front, absorbs 33.6 by direct transitions. With only the radiative loss of a perfect absorber with that gap, a film's efficiency would be 20.7%. With so indirect a gap a real film also absorbs with a phonon's help, as silicon does, and could be far more efficient.", "Spin–orbit coupling, which is left out, narrows the least direct gap by 0.16 eV, and may move the onsets by as much.", "The onsets share the error of HSE06's gap. In our tests on 27 semiconductors to which it gave under 1 eV, HSE06 missed the measured gap by 0.2 eV on average.", "The remaining notes are on the crystal's structure and ground state.", "The crystal lies 17 meV per atom above another structure of this formula, one from our own calculations in space group P6_3mc."]}, "run_times": {"this_property": ["HSE06 single point with band energies (3 atoms, 7×7×7 k-mesh, bands at 2 k-points): 13 s on 16 vCPUs (AMD EPYC).", "r²SCAN single point with independent-particle optics (3 atoms, 8×8×8 k-mesh, 39 bands, k·p interpolation between the k-points): 13 s on 4 vCPUs (AMD EPYC).", "r²SCAN single point with independent-particle optics (3 atoms, 8×8×8 k-mesh, 1 k-point for the optics, 10 empty bands): 5 s on 4 vCPUs (AMD EPYC).", "Together these used 4.7 vCPU-minutes."]}}